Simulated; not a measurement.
{"material": "amorphous Ga₀.₈Hf₀.₂O₁.₃₇N₀.₁₅ on Si", "family": "amorphous insulators on silicon, germanium and other cubic channels", "design": {"channel": "Si", "host": "Ga", "guest": "Hf", "share": 0.2, "nitrogen": 0.1}, "what": "one periodic stack of amorphous Ga₀.₈Hf₀.₂O₁.₃₇N₀.₁₅ and Si(001), with two interfaces", "formula": "Ga44Hf11N10O89Si88", "method": "A stack is periodic, with two abrupt interfaces on Si(001), and has no native oxide, interlayer, hydrogen or fixed charge. The insulator has just enough extra anions to take the electrons of the faces' cut bonds. The insulator was melted and quenched between the faces by the learned potential PET-MAD, with every mass set to 25 u, under restraints that keep the channel whole, its back bonds free of anions, the anions apart and the film unpolarised. Then r²SCAN relaxed it for up to about eight steps at one k-point, with the channel's inner planes held, and lined up the two sides by the potentials at their atoms. The insulator's edges are medians over 6 cells of the glass alone, which PET-MAD quenched and r²SCAN relaxed. They are from PBE0 with 1/ε∞ of exact exchange, in one snapshot of PET-MAD's zero-point and 300 K vibrations. The channel's edges are HSE06's at r²SCAN's lattice, with the valence edge raised as spin–orbit coupling raises r²SCAN's. The code is our DFT code, but for the channel's lattice and spin–orbit shift and the glass's ε∞, which are VASP's.", "check_against_measurements": {"summary": "This method failed its check, against internal photoemission from one group on 12 channels and photoemission from seven groups on silicon. Between channels, a change in the insulator's conduction edge over the channel's valence edge was 0.68 eV off (root mean square), where 0.5 was allowed and predicting no change gives 0.70. A change of insulator was 0.69 eV off for electrons, against 0.64, and 0.87 for holes, against 0.92. Without silica, both were about twice as far off as predicting no change. Against internal photoemission, the conduction edges of insulators other than silica lay 0.5 eV too low on silicon, on average, and 0.5 eV too high on germanium. Barriers for holes were 0.7 eV too high on average, and Al₂O₃'s and HfO₂'s on silicon 0.9 to 2.3 eV too high. Nine of the alloy channels weren't compared, SiGe among them. The channel's gap, which the barrier for electrons subtracts, is unchecked, as are the density, the permittivity and the bonds.", "properties": {}}, "caveats": ["The potential feels no long-range field, and it sets where the ions near the interface end up, and so the interface's dipole. Melting eight pairs again in r²SCAN moved their mean barriers by up to 0.7 eV, and the standard errors leave that out.", "A stack has a gap if r²SCAN gives it over 0.3 eV at its one k-point. The others are averaged in, and the mean is unsound if they are the majority.", "By our own rule, a cell is partly crystallised if its cations' strongest Bragg peak is over half a perfect crystal's. Glassy ones have 0.15 to 0.4 of it, and some lie between.", "The hybrid's gaps of these glasses can miss those of real films by about 2 eV either way. Silica's is 9.9 eV against a measured 8.9 (Afanas'ev and Stesmans, 2000)."], "this_stack": {"electron_barrier_ev": null, "hole_barrier_ev": null, "r2scan_gap_at_one_k_point_ev": 0.058}, "mean_of_all_stacks": {"electron_barrier_ev": null, "hole_barrier_ev": null, "percent_with_a_gap": 20.0}, "partly_crystallised": false, "strongest_bragg_peak_of_the_cations": 0.23, "mean_atom_of_the_channel_faces": {"bonds_to_insulator_anions": 2.062, "bonds_to_insulator_cations": 0.125, "bonds_along_the_face": 0.0, "share_with_under_four_bonds": 0.0}, "largest_force_left_ev_angstrom": 0.102, "quench_ps": 13.8, "structure_from_learned_potential": {"lattice_angstrom": [[10.88, 0.0, 0.0], [0.0, 10.88, 0.0], [0.0, 0.0, 33.299]], "sites_fractional": [["Si", 0.0236, 0.026, 0.4156], ["Si", 0.2277, 0.2391, 0.4098], ["Si", 0.9789, 0.4868, 0.4027], ["Si", 0.2967, 0.7682, 0.4188], ["Si", 0.4918, 0.9878, 0.404], ["Si", 0.7778, 0.2779, 0.41], ["Si", 0.5386, 0.5304, 0.4041], ["Si", 0.7394, 0.7409, 0.4105], ["Si", 0.1259, 0.3763, 0.3662], ["Si", 0.3742, 0.1328, 0.3687], ["Si", 0.1328, 0.872, 0.377], ["Si", 0.3816, 0.6314, 0.369], ["Si", 0.6368, 0.3786, 0.3663], ["Si", 0.8816, 0.126, 0.3708], ["Si", 0.6333, 0.8766, 0.3663], ["Si", 0.8713, 0.6317, 0.3656], ["Si", 0.0003, 0.2495, 0.3266], ["Si", 0.2491, 0.9981, 0.3296], ["Si", 0.0075, 0.7562, 0.3296], ["Si", 0.2542, 0.5042, 0.328], ["Si", 0.5026, 0.2538, 0.3277], ["Si", 0.7564, 0.0053, 0.3276], ["Si", 0.5028, 0.7537, 0.3263], ["Si", 0.7533, 0.504, 0.3246], ["Si", 0.125, 0.125, 0.2859], ["Si", 0.375, 0.375, 0.2859], ["Si", 0.125, 0.625, 0.2859], ["Si", 0.375, 0.875, 0.2859], ["Si", 0.625, 0.125, 0.2859], ["Si", 0.875, 0.375, 0.2859], ["Si", 0.625, 0.625, 0.2859], ["Si", 0.875, 0.875, 0.2859], ["Si", 0.0, 0.0, 0.245], ["Si", 0.25, 0.25, 0.245], ["Si", 0.0, 0.5, 0.245], ["Si", 0.25, 0.75, 0.245], ["Si", 0.5, 0.0, 0.245], ["Si", 0.75, 0.25, 0.245], ["Si", 0.5, 0.5, 0.245], ["Si", 0.75, 0.75, 0.245], ["Si", 0.125, 0.375, 0.2042], ["Si", 0.375, 0.125, 0.2042], ["Si", 0.125, 0.875, 0.2042], ["Si", 0.375, 0.625, 0.2042], ["Si", 0.625, 0.375, 0.2042], ["Si", 0.875, 0.125, 0.2042], ["Si", 0.625, 0.875, 0.2042], ["Si", 0.875, 0.625, 0.2042], ["Si", 0.0, 0.25, 0.1634], ["Si", 0.25, 0.0, 0.1634], ["Si", 0.0, 0.75, 0.1634], ["Si", 0.25, 0.5, 0.1634], ["Si", 0.5, 0.25, 0.1634], ["Si", 0.75, 0.0, 0.1634], ["Si", 0.5, 0.75, 0.1634], ["Si", 0.75, 0.5, 0.1634], ["Si", 0.125, 0.125, 0.1225], ["Si", 0.375, 0.375, 0.1225], ["Si", 0.125, 0.625, 0.1225], ["Si", 0.375, 0.875, 0.1225], ["Si", 0.625, 0.125, 0.1225], ["Si", 0.875, 0.375, 0.1225], ["Si", 0.625, 0.625, 0.1225], ["Si", 0.875, 0.875, 0.1225], ["Si", 0.9973, 0.9994, 0.0832], ["Si", 0.2537, 0.2527, 0.0791], ["Si", 0.9984, 0.4988, 0.0805], ["Si", 0.2541, 0.7478, 0.0817], ["Si", 0.5008, 0.998, 0.0796], ["Si", 0.742, 0.2585, 0.0806], ["Si", 0.4977, 0.4991, 0.0795], ["Si", 0.7494, 0.7527, 0.0806], ["Si", 0.1286, 0.382, 0.0373], ["Si", 0.3757, 0.1222, 0.0373], ["Si", 0.1234, 0.8744, 0.0439], ["Si", 0.3711, 0.6217, 0.0395], ["Si", 0.6156, 0.3746, 0.0342], ["Si", 0.8704, 0.1267, 0.0447], ["Si", 0.6267, 0.8742, 0.0367], ["Si", 0.8678, 0.6205, 0.0401], ["Si", 0.0154, 0.2255, 0.0052], ["Si", 0.221, 0.0157, 0.0015], ["Si", 0.0193, 0.7304, 0.0047], ["Si", 0.1842, 0.5088, 0.9805], ["Si", 0.5133, 0.2181, 0.9907], ["Si", 0.7382, 0.0303, 0.9986], ["Si", 0.5106, 0.729, 0.9974], ["Si", 0.7205, 0.5263, 0.9947], ["N", 0.1065, 0.3581, 0.6726], ["Hf", 0.3868, 0.3993, 0.4868], ["O", 0.3397, 0.9957, 0.5006], ["O", 0.1073, 0.805, 0.725], ["Ga", 0.1717, 0.1959, 0.683], ["Ga", 0.9259, 0.1281, 0.9207], ["Ga", 0.4074, 0.2064, 0.8956], ["O", 0.3388, 0.1988, 0.6933], ["Ga", 0.2029, 0.0112, 0.9097], ["Hf", 0.5248, 0.8689, 0.6402], ["O", 0.2608, 0.2851, 0.5349], ["O", 0.9224, 0.9808, 0.8861], ["O", 0.4973, 0.6192, 0.8776], ["O", 0.7969, 0.4717, 0.9565], ["O", 0.7912, 0.9191, 0.7097], ["O", 0.4847, 0.5564, 0.5175], ["O", 0.1025, 0.1484, 0.9037], ["O", 0.7381, 0.072, 0.8229], ["O", 0.3412, 0.0548, 0.8759], ["Hf", 0.9785, 0.309, 0.6194], ["O", 0.818, 0.007, 0.9554], ["O", 0.2786, 0.3054, 0.4495], ["Ga", 0.2945, 0.7211, 0.6125], ["Ga", 0.8068, 0.4654, 0.8221], ["O", 0.9067, 0.1993, 0.6616], ["Hf", 0.0349, 0.5971, 0.8498], ["Ga", 0.2352, 0.0067, 0.6006], ["O", 0.6922, 0.593, 0.8191], ["O", 0.8351, 0.4071, 0.7172], ["Ga", 0.769, 0.7009, 0.8552], ["O", 0.2995, 0.7245, 0.4653], ["O", 0.7977, 0.616, 0.5063], ["Ga", 0.1247, 0.2488, 0.8577], ["O", 0.0837, 0.4665, 0.9424], ["O", 0.1356, 0.6469, 0.9898], ["O", 0.9628, 0.7036, 0.582], ["O", 0.5933, 0.0554, 0.7652], ["O", 0.4818, 0.2466, 0.5024], ["O", 0.5509, 0.0279, 0.448], ["Hf", 0.9962, 0.9008, 0.8322], ["O", 0.9596, 0.1897, 0.5764], ["Ga", 0.7411, 0.5588, 0.627], ["O", 0.595, 0.7568, 0.6835], ["Ga", 0.8465, 0.8163, 0.6041], ["O", 0.4552, 0.2367, 0.9458], ["O", 0.3042, 0.4971, 0.9511], ["O", 0.8814, 0.3834, 0.42], ["O", 0.4804, 0.4591, 0.4417], ["O", 0.6252, 0.5072, 0.6622], ["O", 0.006, 0.1487, 0.8249], ["O", 0.9445, 0.7437, 0.8755], ["Ga", 0.361, 0.14, 0.5245], ["O", 0.9495, 0.2548, 0.9616], ["O", 0.7118, 0.6108, 0.5757], ["Ga", 0.6752, 0.915, 0.5471], ["O", 0.6304, 0.1247, 0.9841], ["O", 0.9443, 0.5441, 0.799], ["O", 0.2465, 0.7182, 0.5593], ["Ga", 0.083, 0.7793, 0.5509], ["O", 0.9678, 0.9941, 0.459], ["O", 0.4523, 0.6866, 0.6283], ["N", 0.8431, 0.2499, 0.8916], ["O", 0.0619, 0.4083, 0.8688], ["O", 0.6688, 0.882, 0.6043], ["O", 0.3619, 0.3638, 0.6246], ["Ga", 0.1389, 0.4236, 0.5385], ["Ga", 0.6776, 0.6548, 0.7686], ["O", 0.3298, 0.8871, 0.6245], ["O", 0.1421, 0.3902, 0.5947], ["Ga", 0.9906, 0.6824, 0.7607], ["O", 0.0832, 0.5736, 0.7287], ["N", 0.0972, 0.0857, 0.7205], ["O", 0.216, 0.2437, 0.8084], ["Ga", 0.0211, 0.4209, 0.7166], ["Ga", 0.8985, 0.8723, 0.4892], ["N", 0.3771, 0.4753, 0.6945], ["N", 0.7621, 0.3126, 0.8027], ["O", 0.634, 0.6358, 0.4219], ["Ga", 0.4082, 0.5259, 0.749], ["Hf", 0.4757, 0.106, 0.7218], ["Ga", 0.3726, 0.6354, 0.8436], ["Ga", 0.2233, 0.461, 0.904], ["Hf", 0.9176, 0.0471, 0.6905], ["O", 0.3732, 0.7962, 0.8164], ["O", 0.8247, 0.6843, 0.7397], ["O", 0.8212, 0.1236, 0.7381], ["O", 0.2199, 0.5937, 0.8662], ["O", 0.7985, 0.8052, 0.4493], ["Ga", 0.287, 0.9327, 0.8367], ["N", 0.564, 0.8021, 0.5222], ["O", 0.6073, 0.8089, 0.7678], ["Ga", 0.2098, 0.6796, 0.7077], ["Ga", 0.9483, 0.0262, 0.5777], ["O", 0.5903, 0.5275, 0.7432], ["O", 0.2551, 0.9632, 0.9575], ["O", 0.3535, 0.1132, 0.58], ["Ga", 0.488, 0.9251, 0.4929], ["Hf", 0.9146, 0.4005, 0.9196], ["O", 0.5268, 0.013, 0.6747], ["O", 0.0681, 0.7374, 0.8078], ["Ga", 0.612, 0.1562, 0.4815], ["O", 0.2049, 0.6344, 0.6514], ["O", 0.0255, 0.7573, 0.4993], ["Ga", 0.8478, 0.1929, 0.8407], ["N", 0.8494, 0.9166, 0.5452], ["Ga", 0.9639, 0.5941, 0.4862], ["O", 0.8082, 0.8267, 0.8194], ["Ga", 0.4376, 0.3282, 0.6735], ["Hf", 0.8562, 0.8507, 0.9225], ["Ga", 0.096, 0.1621, 0.7758], ["O", 0.3976, 0.8808, 0.4198], ["O", 0.2889, 0.3232, 0.8773], ["O", 0.821, 0.7003, 0.6471], ["O", 0.1059, 0.9415, 0.5712], ["O", 0.0364, 0.5669, 0.4387], ["Ga", 0.8499, 0.278, 0.7547], ["O", 0.9158, 0.9557, 0.6313], ["Hf", 0.6055, 0.1973, 0.8055], ["Ga", 0.3443, 0.6592, 0.514], ["N", 0.3733, 0.6904, 0.7292], ["Ga", 0.4358, 0.8177, 0.7618], ["O", 0.3756, 0.4971, 0.8034], ["O", 0.1588, 0.8946, 0.8711], ["O", 0.9443, 0.9512, 0.777], ["O", 0.1145, 0.1194, 0.992], ["Ga", 0.1823, 0.9469, 0.7427], ["N", 0.987, 0.4776, 0.5264], ["O", 0.1729, 0.9842, 0.7978], ["O", 0.7045, 0.7613, 0.9023], ["O", 0.8557, 0.5282, 0.8725], ["Ga", 0.2363, 0.4607, 0.6535], ["O", 0.4591, 0.2548, 0.7719], ["O", 0.1289, 0.1326, 0.4221], ["N", 0.6155, 0.6265, 0.9756], ["O", 0.255, 0.5117, 0.5098], ["Ga", 0.6346, 0.6441, 0.5227], ["O", 0.1692, 0.1458, 0.628], ["O", 0.5808, 0.2714, 0.6977], ["Ga", 0.6688, 0.4154, 0.707], ["Ga", 0.3645, 0.3243, 0.8156], ["O", 0.3593, 0.9623, 0.7419], ["O", 0.4635, 0.7889, 0.9547], ["Ga", 0.2667, 0.2615, 0.5928], ["O", 0.9585, 0.7834, 0.9633], ["O", 0.7233, 0.2355, 0.453], ["Ga", 0.556, 0.6812, 0.9239], ["Hf", 0.7599, 0.9513, 0.7736], ["O", 0.5986, 0.0497, 0.5238], ["O", 0.8653, 0.4523, 0.6113], ["Ga", 0.8751, 0.5602, 0.5585], ["Ga", 0.7634, 0.7642, 0.6936], ["O", 0.4981, 0.2523, 0.8502], ["Ga", 0.4846, 0.6155, 0.6788], ["O", 0.0165, 0.3104, 0.759]]}, "structure_after_r2scan": {"lattice_angstrom": [[10.88, 0.0, 0.0], [0.0, 10.88, 0.0], [0.0, 0.0, 33.299]], "sites_fractional": [["Si", 0.0221, 0.0236, 0.4143], ["Si", 0.2254, 0.2332, 0.4077], ["Si", 0.9765, 0.4827, 0.4027], ["Si", 0.2945, 0.7674, 0.417], ["Si", 0.4964, 0.9899, 0.4041], ["Si", 0.7777, 0.2737, 0.4096], ["Si", 0.5356, 0.5236, 0.4068], ["Si", 0.7368, 0.734, 0.4098], ["Si", 0.1246, 0.3746, 0.3663], ["Si", 0.3747, 0.1299, 0.3685], ["Si", 0.131, 0.8707, 0.3768], ["Si", 0.3818, 0.6255, 0.3703], ["Si", 0.6342, 0.3759, 0.3677], ["Si", 0.8808, 0.1238, 0.3704], ["Si", 0.634, 0.8746, 0.3667], ["Si", 0.8698, 0.6269, 0.3655], ["Si", 0.999, 0.2487, 0.3264], ["Si", 0.2493, 0.9958, 0.3292], ["Si", 0.0053, 0.7532, 0.3293], ["Si", 0.2526, 0.5027, 0.3278], ["Si", 0.5022, 0.2528, 0.3276], ["Si", 0.7554, 0.0038, 0.3272], ["Si", 0.5011, 0.7519, 0.3269], ["Si", 0.7502, 0.5008, 0.3249], ["Si", 0.125, 0.125, 0.2859], ["Si", 0.375, 0.375, 0.2859], ["Si", 0.125, 0.625, 0.2859], ["Si", 0.375, 0.875, 0.2859], ["Si", 0.625, 0.125, 0.2859], ["Si", 0.875, 0.375, 0.2859], ["Si", 0.625, 0.625, 0.2859], ["Si", 0.875, 0.875, 0.2859], ["Si", 0.0, 0.0, 0.245], ["Si", 0.25, 0.25, 0.245], ["Si", 0.0, 0.5, 0.245], ["Si", 0.25, 0.75, 0.245], ["Si", 0.5, 0.0, 0.245], ["Si", 0.75, 0.25, 0.245], ["Si", 0.5, 0.5, 0.245], ["Si", 0.75, 0.75, 0.245], ["Si", 0.125, 0.375, 0.2042], ["Si", 0.375, 0.125, 0.2042], ["Si", 0.125, 0.875, 0.2042], ["Si", 0.375, 0.625, 0.2042], ["Si", 0.625, 0.375, 0.2042], ["Si", 0.875, 0.125, 0.2042], ["Si", 0.625, 0.875, 0.2042], ["Si", 0.875, 0.625, 0.2042], ["Si", 0.0, 0.25, 0.1634], ["Si", 0.25, 0.0, 0.1634], ["Si", 0.0, 0.75, 0.1634], ["Si", 0.25, 0.5, 0.1634], ["Si", 0.5, 0.25, 0.1634], ["Si", 0.75, 0.0, 0.1634], ["Si", 0.5, 0.75, 0.1634], ["Si", 0.75, 0.5, 0.1634], ["Si", 0.125, 0.125, 0.1225], ["Si", 0.375, 0.375, 0.1225], ["Si", 0.125, 0.625, 0.1225], ["Si", 0.375, 0.875, 0.1225], ["Si", 0.625, 0.125, 0.1225], ["Si", 0.875, 0.375, 0.1225], ["Si", 0.625, 0.625, 0.1225], ["Si", 0.875, 0.875, 0.1225], ["Si", 0.9963, 0.9997, 0.0835], ["Si", 0.2537, 0.2512, 0.0788], ["Si", 0.9973, 0.4987, 0.0806], ["Si", 0.2493, 0.7507, 0.0824], ["Si", 0.5006, 0.9984, 0.0797], ["Si", 0.7409, 0.2579, 0.0807], ["Si", 0.4986, 0.4959, 0.0796], ["Si", 0.7502, 0.7513, 0.0808], ["Si", 0.1235, 0.378, 0.0378], ["Si", 0.3736, 0.1185, 0.0368], ["Si", 0.1189, 0.8736, 0.0437], ["Si", 0.3808, 0.6344, 0.0429], ["Si", 0.6136, 0.371, 0.0335], ["Si", 0.8677, 0.1248, 0.045], ["Si", 0.6275, 0.8734, 0.0375], ["Si", 0.8651, 0.6179, 0.0399], ["Si", 0.0113, 0.2217, 0.0055], ["Si", 0.2172, 0.0122, 0.0014], ["Si", 0.0167, 0.7274, 0.0052], ["Si", 0.1691, 0.5001, 0.9806], ["Si", 0.512, 0.2137, 0.991], ["Si", 0.7371, 0.0273, 0.9995], ["Si", 0.5145, 0.7317, 0.9976], ["Si", 0.7182, 0.5225, 0.9953], ["N", 0.0955, 0.3438, 0.6723], ["Hf", 0.3742, 0.3849, 0.4876], ["O", 0.3471, 0.9756, 0.5084], ["O", 0.0969, 0.7887, 0.725], ["Ga", 0.1609, 0.1812, 0.6804], ["Ga", 0.9178, 0.1181, 0.9213], ["Ga", 0.4001, 0.1998, 0.8962], ["O", 0.327, 0.1857, 0.6931], ["Ga", 0.1951, 0.0019, 0.9091], ["Hf", 0.5138, 0.8572, 0.6377], ["O", 0.2551, 0.3, 0.5361], ["O", 0.9109, 0.9692, 0.886], ["O", 0.4805, 0.6079, 0.8799], ["O", 0.7914, 0.4667, 0.9567], ["O", 0.7841, 0.9056, 0.7101], ["O", 0.4663, 0.552, 0.5213], ["O", 0.0914, 0.1369, 0.9043], ["O", 0.7243, 0.0606, 0.8228], ["O", 0.3323, 0.0494, 0.8767], ["Hf", 0.9673, 0.3034, 0.6185], ["O", 0.8164, 0.9981, 0.9565], ["O", 0.2777, 0.2992, 0.4473], ["Ga", 0.2808, 0.7118, 0.612], ["Ga", 0.7972, 0.4541, 0.8216], ["O", 0.8963, 0.1931, 0.6609], ["Hf", 0.0259, 0.5873, 0.8497], ["Ga", 0.23, 0.0008, 0.5966], ["O", 0.684, 0.5832, 0.8191], ["O", 0.8237, 0.3949, 0.7178], ["Ga", 0.7601, 0.6915, 0.855], ["O", 0.3146, 0.7402, 0.4674], ["O", 0.7818, 0.5983, 0.506], ["Ga", 0.1156, 0.239, 0.8584], ["O", 0.0703, 0.4657, 0.9425], ["O", 0.1339, 0.6405, 0.9925], ["O", 0.944, 0.6983, 0.5816], ["O", 0.58, 0.0431, 0.7647], ["O", 0.4795, 0.2374, 0.5021], ["O", 0.5484, 0.0225, 0.4496], ["Hf", 0.9868, 0.8921, 0.8317], ["O", 0.9496, 0.183, 0.5761], ["Ga", 0.7259, 0.5515, 0.6265], ["O", 0.5819, 0.7479, 0.682], ["Ga", 0.8284, 0.8099, 0.6034], ["O", 0.4536, 0.233, 0.9461], ["O", 0.2925, 0.4874, 0.9531], ["O", 0.8803, 0.379, 0.4206], ["O", 0.4795, 0.4564, 0.4458], ["O", 0.6124, 0.4987, 0.6624], ["O", 0.9961, 0.1394, 0.8264], ["O", 0.9363, 0.7328, 0.8762], ["Ga", 0.4283, 0.0992, 0.5314], ["O", 0.9441, 0.2488, 0.9619], ["O", 0.6959, 0.6032, 0.5755], ["Ga", 0.6646, 0.9113, 0.5417], ["O", 0.6301, 0.1212, 0.9841], ["O", 0.9363, 0.53, 0.799], ["O", 0.229, 0.7028, 0.5592], ["Ga", 0.0672, 0.7699, 0.5511], ["O", 0.9663, 0.9902, 0.4577], ["O", 0.4378, 0.6756, 0.6278], ["N", 0.8328, 0.2382, 0.8923], ["O", 0.0517, 0.3978, 0.8696], ["O", 0.6538, 0.8698, 0.6001], ["O", 0.3512, 0.3542, 0.6242], ["Ga", 0.1309, 0.4208, 0.5374], ["Ga", 0.6643, 0.6415, 0.7682], ["O", 0.3204, 0.8785, 0.6216], ["O", 0.1306, 0.39, 0.5964], ["Ga", 0.9794, 0.6653, 0.7599], ["O", 0.074, 0.5565, 0.7287], ["N", 0.0847, 0.0709, 0.7176], ["O", 0.2052, 0.2316, 0.8088], ["Ga", 0.0105, 0.4038, 0.7164], ["Ga", 0.8954, 0.8695, 0.4873], ["N", 0.3626, 0.4642, 0.6943], ["N", 0.7528, 0.2996, 0.8034], ["O", 0.6298, 0.6327, 0.4231], ["Ga", 0.3973, 0.5127, 0.7486], ["Hf", 0.4673, 0.0929, 0.7196], ["Ga", 0.3634, 0.6259, 0.8427], ["Ga", 0.2158, 0.4541, 0.9047], ["Hf", 0.9032, 0.0393, 0.6889], ["O", 0.3621, 0.7864, 0.8155], ["O", 0.8125, 0.6714, 0.7397], ["O", 0.8034, 0.1137, 0.736], ["O", 0.2097, 0.5845, 0.8663], ["O", 0.7994, 0.7932, 0.449], ["Ga", 0.2806, 0.9302, 0.8345], ["N", 0.5638, 0.7982, 0.5151], ["O", 0.5965, 0.7968, 0.7671], ["Ga", 0.1986, 0.6629, 0.7071], ["Ga", 0.9371, 0.0194, 0.5756], ["O", 0.5796, 0.5115, 0.7439], ["O", 0.2457, 0.9555, 0.9574], ["O", 0.3552, 0.1094, 0.5809], ["Ga", 0.4478, 0.8729, 0.4816], ["Hf", 0.9046, 0.3913, 0.9194], ["O", 0.5193, 0.0009, 0.6724], ["O", 0.0533, 0.727, 0.8071], ["Ga", 0.6127, 0.1494, 0.4805], ["O", 0.1917, 0.6232, 0.6505], ["O", 0.0149, 0.7488, 0.4994], ["Ga", 0.8357, 0.1788, 0.8415], ["N", 0.8397, 0.9127, 0.5424], ["Ga", 0.9489, 0.5866, 0.486], ["O", 0.7999, 0.8164, 0.8191], ["Ga", 0.4228, 0.3177, 0.6732], ["Hf", 0.8495, 0.8392, 0.9228], ["Ga", 0.0846, 0.1431, 0.7763], ["O", 0.4011, 0.8802, 0.422], ["O", 0.2766, 0.3126, 0.8798], ["O", 0.8055, 0.6928, 0.6466], ["O", 0.0948, 0.9324, 0.5709], ["O", 0.029, 0.5627, 0.4397], ["Ga", 0.8378, 0.2648, 0.7547], ["O", 0.8986, 0.95, 0.6296], ["Hf", 0.5933, 0.1861, 0.8045], ["Ga", 0.3235, 0.6438, 0.5138], ["N", 0.3634, 0.6777, 0.728], ["Ga", 0.4238, 0.8056, 0.761], ["O", 0.3646, 0.4844, 0.8032], ["O", 0.1502, 0.891, 0.8688], ["O", 0.931, 0.9534, 0.7783], ["O", 0.1134, 0.1186, 0.9926], ["Ga", 0.1722, 0.9336, 0.7395], ["N", 0.979, 0.4768, 0.528], ["O", 0.1624, 0.9767, 0.7947], ["O", 0.6962, 0.7517, 0.9021], ["O", 0.8463, 0.5177, 0.8722], ["Ga", 0.2178, 0.4482, 0.6494], ["O", 0.4496, 0.2441, 0.7704], ["O", 0.1274, 0.1287, 0.4221], ["N", 0.6145, 0.6255, 0.9765], ["O", 0.234, 0.5082, 0.5016], ["Ga", 0.6199, 0.6361, 0.5218], ["O", 0.1643, 0.1384, 0.6245], ["O", 0.5684, 0.2601, 0.696], ["Ga", 0.6576, 0.4035, 0.7061], ["Ga", 0.3537, 0.3116, 0.8137], ["O", 0.3492, 0.9496, 0.7389], ["O", 0.4625, 0.7879, 0.9553], ["Ga", 0.2614, 0.2566, 0.5895], ["O", 0.9584, 0.7781, 0.963], ["O", 0.726, 0.2277, 0.4529], ["Ga", 0.548, 0.674, 0.9243], ["Hf", 0.7471, 0.9402, 0.7733], ["O", 0.6037, 0.0675, 0.5307], ["O", 0.8494, 0.4433, 0.6111], ["Ga", 0.859, 0.5516, 0.5583], ["Ga", 0.7497, 0.7525, 0.6938], ["O", 0.4853, 0.2405, 0.8491], ["Ga", 0.4689, 0.6052, 0.6783], ["O", 0.0052, 0.2913, 0.7585]]}, "definitions": "The barrier for holes is the channel's valence edge less the insulator's, and that for electrons is the insulator's conduction edge less the channel's. By our own rule, the glass's valence edge passes over one filled level for every 20 anions, which in oxides usually puts it 0.2 to 0.7 eV under the highest, and with nitrogen can put it further. Its conduction edge passes over up to as many empty levels that are spread over fewer than ten atoms.", "notes_on_the_results": {"why_null": "Most of this design's stacks have no gap, so charge can cross their interfaces and pin the line-up. The mean barriers are left null, as are those of each stack with no gap."}, "run_times": ["r²SCAN and HSE06 on the channel's crystal in our DFT code (8 atoms): 26 s on 16 vCPUs (Intel Xeon).", "melt, quench and vibrations of the glass with PET-MAD, 6 runs (116 atoms): 2,248 to 2,426 s each on 4 vCPUs (AMD EPYC).", "r²SCAN relaxation of the glass in our DFT code, 6 runs (116 atoms): 146 to 1,427 s each on 16 vCPUs (AMD EPYC, Intel Xeon).", "levels of the glass in our DFT code, once with HSE06 and twice with dielectric-dependent PBE0, 6 runs (116 atoms): 472 to 779 s each on 16 vCPUs (AMD EPYC, Intel Xeon).", "melt and quench of the insulator on the channel with PET-MAD, 10 runs (242 atoms): 514 to 1,281 s each on 16 vCPUs (AMD EPYC, Intel Xeon).", "r²SCAN relaxation of the stack in our DFT code, 10 runs (242 atoms): 130 to 338 s each on 16 vCPUs (AMD EPYC, Intel Xeon)."]}